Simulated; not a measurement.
{"formula": "Sr2HgOsO6", "space_group": "R3", "property": "orbital make-up of the electronic states", "method": {"name": "r²SCAN, with Löwdin's projections of the states", "program": "our DFT code", "known_error": "In our tests on 61 crystals, our DFT code and VASP agreed within 0.05 eV on a centre and 1 point on a share nine times in ten, but another choice of orbitals often changes a share by 10 to 60% of itself, and typically moves a centre by 0.1 eV, or by 0.3 for an early metal's d and 0.7 for a metal's p."}, "notes": ["Our DFT code projects the states on free atoms' orbitals, made orthogonal by Löwdin's method, and our own script averages over energy, so counts and shares are approximate.", "A shell's centre is the mean energy of the middle 80% of its filled states, over all its element's atoms, and its marks are the means around their 10% and 90% points. Its count includes its share of the bonds, so a formally empty shell has one too.", "What a shell has below the lowest energy that is counted, as in the 2s bands of N, O and F, is left out, so its count can be short.", "Energies are from the valence-band top, and states are counted down to −12 eV, or −17 for Hg 5d. A shell may have gaps between its marks, so its centre is a mean and needn't be a level. Weight in a distant band can pull a mark far out, and the centre too.", "The shares of the highest filled and the lowest empty state are means over any states that are degenerate with them. Those within 0.3 eV can differ, since a flatter band nearby can outweigh that state.", "The rest of the states lies in shells that aren't named, such as most elements' outer s, or in no orbital, as between the atoms. Most metals' empty p shells aren't projected on, so their neighbours' counts and shares take in part of that weight.", "The empty d shell of Sr is projected on for the shares, and not for the counts.", "The d shell of Sr is wide enough to take in part of the neighbours' states, so its weight in the filled states can be too high.", "These states are calculated without spin–orbit coupling, which would split Hg 5d and Os 5d.", "The remaining notes are on the crystal's structure and ground state.", "The magnetic orders were compared without spin–orbit coupling, which is strong on Os, and can change which is lowest.", "r²SCAN can choose the wrong magnetic order, or give one to a crystal that really has none."], "caution": "The crystal's structure or ground state is in some doubt; see the notes after the results.", "values": {"filled_shells": {"Hg 5d": {"electrons_per_atom": 9.8, "centre_eV": -6.73, "lower_mark_eV": -7.4, "upper_mark_eV": -4.6}, "Os 5d": {"electrons_per_atom": 5.0, "centre_eV": -5.37, "lower_mark_eV": -7.2, "upper_mark_eV": -0.3}, "O 2p": {"electrons_per_atom": 5.0, "centre_eV": -3.53, "lower_mark_eV": -6.5, "upper_mark_eV": -1.7}}, "shares_within_0.3_eV_of_the_valence_band_top_percent": {"O 2p": 46, "Os 5d": 41, "Sr 4d": 4, "Hg 5d": 1, "the rest": 8}, "shares_within_0.3_eV_of_the_conduction_band_bottom_percent": {"Os 5d": 45, "O 2p": 44, "Sr 4d": 4, "Hg 5d": 1, "the rest": 6}, "shares_of_the_highest_filled_state_percent": {"O 2p": 48, "Os 5d": 41, "Sr 4d": 4, "Hg 5d": 1, "the rest": 6}, "shares_of_the_lowest_empty_state_percent": {"O 2p": 44, "Os 5d": 44, "Sr 4d": 4, "Hg 5d": 1, "the rest": 8}}, "structure": {"cell": {"a": 5.928, "c": 16.236}, "sites": [["Sr", "3a", 0, 0, 0], ["Sr", "3a", 0, 0, 0.4896], ["Hg", "3a", 0, 0, 0.2134], ["Os", "3a", 0, 0, 0.7975], ["O", "9b", -0.0086, 0.2666, 0.7413], ["O", "9b", 0.0708, 0.6571, 0.5449]], "relaxed_in": "r²SCAN", "starting_structure": "a calculated one from the Alexandria database"}, "ground_state": {"method": "r²SCAN", "program": "our DFT code", "energy_above_hull_meV_per_atom": 91, "magnetic_order": "antiferromagnetic"}, "notes_on_the_results": {"notes": ["The remaining notes are on the crystal's structure and ground state.", "In its magnetic order, a distortion strains the crystal by up to 0.9% and shifts atoms by up to 0.08 Å, which is averaged out in the structure that is given.", "The ground state's band edges weren't searched for again with spin–orbit coupling, so its gap with that may be too wide.", "Without a U, the gap in r²SCAN of a compound with moments on an open d shell can be several times too narrow."]}, "run_times": {"this_property": ["Our DFT code, r²SCAN single point with density of states, 2 runs (40 atoms, 45 k-points, 324-point k-mesh for the density of states, spin-polarised): 12 to 21 min each on 16 vCPUs (Intel Xeon).", "Of these, the runs added for the analysis of the shells (methods run: r²SCAN) used 5.5 vCPU-hours.", "Of these, the runs added for the analysis of the band edges (methods run: r²SCAN) used 3.2 vCPU-hours.", "A calculation may also rest on runs that weren't added for it."]}}